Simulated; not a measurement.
{"formula": "Ba3In2O5Se", "space_group": "P4/mmm", "property": "Seebeck coefficient against doping and temperature", "of": {"carriers": "holes"}, "method": {"name": "Boltzmann equation at a constant relaxation time, on r²SCAN's bands with spin–orbit coupling", "program": "The DFT code and BoltzTraP2 26.3.1", "known_error": "In our tests on 18 doped crystals with gaps under 1 eV in r²SCAN, it missed 76 measured coefficients by 24 μV/K in the median, and nine in ten by under 100. Our checks add no k-points between the lines that a note describes, so a value can occasionally be off by several times what they show, above all where many bands cross near an edge, as in a supercell."}, "notes": ["Each mass is that of one parabolic band with as many holes and the same conductivity or Seebeck coefficient. Those are of the holes alone, and count the undoped crystal's own among them.", "While one sign of carrier conducts, the coefficient depends on how the relaxation time changes with energy, and not on its length. The second set of values has scattering in proportion to the density of states, which in doped crystals missed measurements by more, nearly always falling short, and sometimes had the wrong sign.", "Doping only moves the Fermi level in the static crystal's bands, which is crude at 10²¹ per cm³. Phonon drag and polarons are left out, and whether the crystal can be so doped or so heated isn't calculated.", "The remaining notes are on the crystal's structure and ground state.", "The gap of an oxide of Zn, Cd, In or tetravalent Sn in r²SCAN is often half the real one."], "caution": "Some of these results are doubtful; see the notes after them.", "structure": {"cell": {"a": 4.224, "c": 11.701}, "sites": [["Ba", "1a", 0, 0, 0], ["Ba", "2g", 0, 0, 0.3453], ["In", "2h", 0.5, 0.5, 0.1772], ["O", "1c", 0.5, 0.5, 0], ["O", "4i", 0, 0.5, 0.2004], ["Se", "1d", 0.5, 0.5, 0.5]], "relaxed_in": "r²SCAN", "starting_structure": "a calculated one, made by putting other elements into a structure from the Materials Project or the Crystallography Open Database and relaxing it with the learned potential PET-OMat"}, "values": {"net_doping_per_cm3": [1e+18, 1e+19, 1e+20, 1e+21], "seebeck_coefficient_microvolt_per_K": {"300 K": [533, 336, 147, 58], "600 K": [626, 431, 241, 109], "900 K": [80, 486, 307, 145]}, "seebeck_coefficient_with_scattering_by_density_of_states_microvolt_per_K": {"300 K": [505, 307, 114, 15], "600 K": [529, 376, 182, 48], "900 K": [-491, 229, 236, 89]}, "seebeck_coefficient_by_axis_microvolt_per_K": {"a": {"300 K": [533, 336, 147, 58], "600 K": [627, 431, 241, 109], "900 K": [213, 490, 307, 145]}, "c": {"300 K": [414, 215, 36, 91], "600 K": [-323, 337, 193, 122], "900 K": [-612, -679, 206, null]}}, "conductivity_over_relaxation_time_1e18_per_ohm_m_s": {"300 K": [0.022, 0.22, 2.0, 14], "600 K": [0.018, 0.18, 1.7, 14], "900 K": [0.034, 0.16, 1.5, 13]}, "conductivity_over_relaxation_time_by_axis_1e18_per_ohm_m_s": {"a": {"300 K": [0.034, 0.33, 3.0, 21], "600 K": [0.027, 0.27, 2.6, 21], "900 K": [0.042, 0.24, 2.3, 20]}, "c": {"300 K": [7.9e-05, 0.0007, 0.0025, 0.015], "600 K": [5.9e-05, 0.00027, 0.002, 0.014], "900 K": [0.016, 0.002, 0.0019, 0.016]}}, "undoped_seebeck_coefficient_microvolt_per_K": {"600 K": -513, "900 K": -363}, "undoped_seebeck_coefficient_with_scattering_by_density_of_states_microvolt_per_K": {"600 K": -682, "900 K": -462}, "undoped_seebeck_coefficient_by_axis_microvolt_per_K": {"a": {"600 K": -413, "900 K": -293}, "c": {"600 K": -746, "900 K": -524}}, "undoped_conductivity_over_relaxation_time_1e18_per_ohm_m_s": {"600 K": 0.0021, "900 K": 0.051}, "undoped_conductivity_over_relaxation_time_by_axis_1e18_per_ohm_m_s": {"a": {"600 K": 0.0023, "900 K": 0.053}, "c": {"600 K": 0.0019, "900 K": 0.046}}, "undoped_carriers_of_each_sign_per_cm3": {"600 K": 1.6e+16, "900 K": 4e+17}, "fermi_level_below_the_valence_band_top_eV": {"300 K": [-0.11, -0.04, 0.03, 0.2], "600 K": [-0.26, -0.14, -0.01, 0.19], "900 K": [-0.43, -0.27, -0.08, 0.16]}, "conductivity_mass_in_electron_masses": {"300 K": [1.3, 1.3, 1.4, 2.0], "600 K": [1.6, 1.6, 1.6, 2.0], "900 K": [1.8, 1.8, 1.8, 2.1]}, "seebeck_mass_in_electron_masses": {"300 K": [1.4, 1.4, 1.3, 2.0], "600 K": [1.4, 1.4, 1.5, 2.0], "900 K": [1.6, 1.6, 1.7, 1.9]}, "highest_power_factor_over_relaxation_time_1e10_W_per_m_K2_s": {"300 K": 4.6, "600 K": 17, "900 K": 28}, "doping_at_that_power_factor_per_cm3": {"300 K": 1e+21, "600 K": 1e+21, "900 K": 1e+21}, "seebeck_coefficient_at_that_power_factor_microvolt_per_K": {"300 K": 58, "600 K": 109, "900 K": 145}, "with_a_coefficient_of_at_least_100_microvolt_per_K": {"highest_power_factor_over_relaxation_time_1e10_W_per_m_K2_s": {"300 K": 4.4}, "doping_at_that_power_factor_per_cm3": {"300 K": 8e+19}, "seebeck_coefficient_at_that_power_factor_microvolt_per_K": {"300 K": 164}}, "gap_of_these_bands_eV": 0.8}, "ground_state": {"method": "r²SCAN", "program": "dft", "energy_above_hull_meV_per_atom": 0, "magnetic_order": "none"}, "notes_on_the_results": {"notes": ["The undoped crystal's own electrons and holes change the coefficient by 10 μV/K or more up to 10¹⁹ per cm³ at 900 K, and the second set's often at heavier doping and lower temperature too. Those values hang on the gap, and on giving electrons and holes the same relaxation time. r²SCAN usually makes a gap too narrow. HSE06 gives these bands a gap of 1.31 eV.", "The bands have a gap of 0.80 eV, against a gap of 0.93 eV without spin–orbit coupling.", "Within 0.3 eV of their top, the valence bands have maxima at Γ (one valley) and at Γ (one valley, 0.25 eV lower).", "The sums count the calculated bands' states within 1.2 eV of the band edges, with BoltzTraP2's limit on the Fermi function's argument (fd._FD_XMAX) set to 60. For the second set, our script finds the mean squared velocity at each energy in bins of 0.005 meV, on up to eight randomly shifted k-meshes.", "BoltzTraP2 interpolated the bands from 360 k-points that symmetry leaves distinct, and misses further points near the edges by about 1 meV. The crystal's lattice planes lie up to 11.7 Å apart, so each k-point near a band edge was put on a line of 16 across the zone, at right angles to those planes. As a check, the sums were repeated with lines of half as many, and with a Fourier series that is smoother from one line to the next, each time with other random shifts. That changes the given tables of Seebeck coefficients and conductivities by 5% or less, with a coefficient's size taken as at least 86 μV/K and at most 500. Any that it changes by over 5%, or doesn't give, is null, as is an axis's coefficient wherever its conductivity is. So is any mass or power factor that rests on one, or itself changes by over 10%, or whose best doping isn't settled.", "The undoped values hang on the gap, and the coefficient above all on the assumption that electrons and holes have the same relaxation time. At 600 K they hold only for a perfect crystal, since a real one's defects can outnumber so few carriers. At 300 K so few carriers cross the gap that they aren't given.", "The values without an axis are for grains of all orientations side by side. It can conduct under 5% as well along c as it does at best, so the coefficient there is of little use, and a few carriers of the other sign can set it.", "The highest power factor is sought among the dopings of 10¹⁷ to 10²¹ per cm³ that give the coefficient the carriers' own sign, and leave the Fermi level within 0.5 eV of the gap. At 300, 600 and 900 K it is still rising at one of those limits. At 300 K its coefficient is under 100 μV/K in size, so the carriers' own conduction of heat would leave a poor thermoelectric."]}, "run_times": {"this_property": ["r²SCAN+SOC single point with band energies, 3 runs (11 atoms, 100 k-points): from 10 s (bands at 30 k-points) to 16 s (bands at 71 k-points) on 16 vCPUs (AMD EPYC), summing to 36 s.", "r²SCAN+SOC single point with band energies, 2 runs (11 atoms, 100 k-points, bands at 133 k-points): 2.3 min each on 4 vCPUs (Intel Xeon).", "BoltzTraP2, band interpolation and Boltzmann transport, 3 runs (11 atoms, 7 bands): from 15 s to 17 s (both of those: 360 irreducible k-points) on 4 vCPUs (Intel Xeon), summing to 49 s.", "BoltzTraP2, band interpolation and search for valleys (11 atoms, 7 bands, 100 irreducible k-points): 2 s on 4 vCPUs (Intel Xeon).", "Together these used 31 vCPU-minutes."]}}